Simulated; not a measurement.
{"formula": "MgCdNp2O8", "space_group": "Cmmm", "property": "relaxed structure and formation energy", "method": {"name": "r²SCAN+U (U = 1 eV on Np)", "program": "dft", "known_error": "On 18 oxides and halides of Np and Pu in our tests, each left out of the fit of its elements' energies, it missed measured formation enthalpies by 0.04 eV per atom on average, but, partly against estimated enthalpies, it put some halides 0.05 to 0.27 too low."}, "notes": ["A learned potential took the relaxation's first steps, and DFT finished it. No distortion of lower symmetry was looked for, except any that an order of spins or orbitals brings, so the crystal may be unstable against one.", "The values with spin–orbit coupling rest on a further run, with no atom moved and the spins started along c. All the others leave it out.", "The hull is built from a list of measured and predicted phases of these elements, in the same method. Most of those were relaxed by a learned potential and then loosely by DFT, which in a few left the potential's cell as it was.", "The energies of the metals with a U, and of O₂, F₂ and Cl₂, each have a shift that is fitted to measured formation enthalpies.", "A label such as O1 counts that element's sites, in the structure's order.", "The formation energy is relative to hcp Mg, hcp Cd, Np's fitted energy and O₂'s fitted energy.", "Our list of phases has no other structure of this formula, so none was compared.", "The moments on neptunium are the spins alone, without the orbital moment, which opposes the spin and is usually as large or larger. The real moments on neptunium, and their order, may be quite different, or they may vanish.", "Neptunium has no stable isotope, so this crystal is radioactive.", "Its gap is called direct or indirect in the zone of the magnetic cell, which is twice as large as the crystal's primitive cell and folds its bands.", "The formation energy isn't corrected for spin–orbit coupling.", "In our tests on NpO₂ and PuO₂, the gap in r²SCAN+U was 0.9 to 1.4 eV too narrow (against the measured gaps in McCleskey et al., J. Appl. Phys. 113, 013515, 2013).", "With spin–orbit coupling a gap in r²SCAN+U is usually too narrow, so it needn't be nearer the real one than the gap without.", "r²SCAN+U can choose the wrong magnetic order, or give one to a crystal that really has none."], "caution": "Some of these results are doubtful; see the notes after them.", "structure": {"cell": {"a": 6.624, "b": 6.864, "c": 6.955}, "sites": [["Mg", "2a", 0, 0, 0], ["Cd", "2d", 0, 0, 0.5], ["Np", "4l", 0, 0.5, 0.2456], ["O", "4i", 0, 0.3087, 0], ["O", "4j", 0, 0.3177, 0.5], ["O", "8o", 0.2105, 0, 0.2347]], "relaxed_in": "r²SCAN+U (U = 1 eV on Np)", "before_relaxation": {"source": "a calculated one from the Alexandria database", "space_group": "Cmmm", "cell": {"a": 6.738, "b": 6.99, "c": 6.956}, "sites": [["Mg", "2a", 0, 0, 0], ["Cd", "2d", 0, 0, 0.5], ["Np", "4l", 0, 0.5, 0.2459], ["O", "4i", 0, 0.3122, 0], ["O", "4j", 0, 0.3205, 0.5], ["O", "8o", 0.2106, 0, 0.2338]]}}, "values": {"formation_energy_eV_per_atom": -2.688, "energy_above_hull_meV_per_atom": 8, "band_gap_eV": 1.9, "gap_is_direct": false, "least_direct_gap_eV": 2.0, "density_g_per_cm3": 7.76, "volume_Å3_per_atom": 13.18, "magnetic_order": "antiferromagnetic", "kind_of_order_is_decided_in_this_method": true, "net_moment_μB_per_formula_unit": 0.0, "band_gap_with_spin_orbit_eV": 1.64, "dimensions_of_bonding": 3, "is_polar": false, "nearest_neighbours_Å": {"Np–O": 1.92, "Mg–O": 2.12, "Cd–O": 2.18}, "neighbours": {"Mg": "6 O (2 at 2.12 and 4 at 2.15 Å) [MgO₆ octahedron, angles 81 to 99°]", "Cd": "6 O (2 at 2.18 and 4 at 2.31 Å) [CdO₆ octahedron, angles 74 to 106°]", "Np": "6 O (2 at 1.92, 2 at 2.15 and 2 at 2.17 Å, the nearest two 175° apart) [NpO₆ octahedron, uneven bonds, angles 71 to 107°]", "O1": "1 Mg at 2.12 Å and 2 Np at 2.15 Å", "O2": "2 Np at 2.17 Å and 1 Cd at 2.18 Å", "O3": "1 Np at 1.92 Å, 1 Mg at 2.15 Å and 1 Cd at 2.31 Å"}, "shortest_distances_of_other_pairs_Å": {"Np–Np": 3.42, "Mg–Cd": 3.48, "Mg–Np": 3.73, "Cd–Np": 3.76}, "lowest_mixture_of_other_formulas": [{"formula": "CdNpO4", "space_group": "Cmmm", "share_of_atoms": 0.5, "formation_energy_eV_per_atom": -2.417, "structure_is_by_analogy": true}, {"formula": "MgNpO4", "space_group": "Cmmm", "share_of_atoms": 0.5, "formation_energy_eV_per_atom": -2.975, "structure_is_by_analogy": true}], "energy_above_that_mixture_meV_per_atom": 8}, "notes_on_the_results": {"notes": ["Through its 6 O, Mg shares edges with 2 Cd, and corners with 8 Np. Through its 6 O, Cd shares edges with 2 Mg, and corners with 8 Np. Through its 6 O, Np shares edges with 2 Np, and corners with 4 Mg and 4 Cd.", "Occupations of the f shells' natural orbitals, out of 1 for each spin, with U = 1 eV on Np: Np, majority 1.00, 0.49, 0.32, 0.25, 0.16, 0.14, 0.10 and minority 0.40, 0.24, 0.19, 0.15, 0.11, 0.10, 0.01. These 5f orbitals are found without spin–orbit coupling, which would mix them, so the real states are combinations of them.", "The electrons with a U may settle in several states, and this is the lowest that a search found in this cell."]}, "run_times": {"relaxation_and_ground_state": ["The learned potential PET-OMat, first guess at the structure, which DFT may not use (12 atoms): 8 s on 4 vCPUs (Intel Xeon).", "r²SCAN+U single point, 20 runs: from 13 s (12 atoms, 32 k-points, light settings) to 2.2 min (12 atoms, 256 k-points, spin-polarised) on 4 vCPUs (Intel Xeon), summing to 18 min.", "r²SCAN+U single point, 3 runs (spin-polarised): from 26 s (12 atoms, 72 k-points) to 2.1 min (48 atoms, 64 k-points) on 16 vCPUs, summing to 3.8 min.", "r²SCAN+U search for the lowest filling of the orbitals, 2 runs (spin-polarised, light settings): 27 s (12 atoms, 3×3×3 k-mesh) and 27 s (24 atoms, 12 k-points) on 4 vCPUs (Intel Xeon).", "r²SCAN+U relaxation (12 atoms, 72 k-points, spin-polarised, 8 steps): 52 s on 16 vCPUs (Intel Xeon).", "r²SCAN+U single point with band energies, 4 runs (24 atoms, spin-polarised): from 38 s (16 k-points, bands at 14 k-points) to 92 s (128 k-points, bands at 61 k-points) on 16 vCPUs, summing to 5.1 min.", "r²SCAN+U+SOC single point with band energies, 2 runs (24 atoms, 16 k-points): 4.0 min (bands at 14 k-points) and 12 min (with a search for the band edges over many further k-points) on 16 vCPUs.", "Together these used 8.2 vCPU-hours."]}}